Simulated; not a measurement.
{"material": "amorphous B₀.₈Si₀.₂O₁.₆ on monolayer MoS₂", "family": "amorphous insulators on monolayer channels", "design": {"channel": "MoS2", "host": "B", "guest": "Si", "share": 0.2, "nitrogen": 0}, "what": "band alignment of amorphous B₀.₈Si₀.₂O₁.₆ and monolayer MoS₂, as the mean of 16 stacks", "method": "A stack is periodic, with one perfect trigonal prismatic sheet of 12 formula units between the two faces of a film of the insulator. The film was melted and quenched alone by the learned potential PET-MAD, with every mass set to 25 u, and four hydrogens on each face, which extra anions balance (two H₂O in an oxide). Restraints kept it within 21 Å, the anions apart, and each hydrogen on an anion near its face. That potential, with D3's dispersion, laid the sheet on the film and set the stack's height. Then r²SCAN+rVV10 relaxed its atoms for up to about eight steps at Γ, and r²SCAN at one other k-point lined up the sheet and the film's middle by the potentials at their atoms. The insulator's edges are medians over 6 cells of the glass alone, which PET-MAD quenched and r²SCAN relaxed. They are from PBE0 with 1/ε∞ of exact exchange, in one snapshot of PET-MAD's zero-point and 300 K vibrations. The sheet is cut from the 2H crystal, as r²SCAN+rVV10 relaxes that. Its edges are the free sheet's in HSE06, each moved as spin–orbit coupling moves r²SCAN's. The code is our DFT code, but for the crystal, the spin–orbit shifts and the glass's ε∞, which are VASP's. The optical permittivity is from r²SCAN in VASP.", "check_against_measurements": {"summary": "This method failed its check, against 20 barriers for holes by photoemission on MoS₂ and WS₂ of one or more layers. A change of insulator was 1.31 eV off (root mean square), where 0.5 was allowed and predicting no change gives 1.28. The values were 1.0 eV off, and the worst, one each of TiO₂ and ZnO, 2.5 eV. Three changes of channel on silica were 0.95 eV off, against 0.57. Six conduction edges by internal photoemission were from 0.4 eV too low to 1.4 eV too high. These figures are from before hydrogen was tethered to the anions in the melt. The channel's gap, which the barrier for electrons subtracts, is unchecked, as are the density, the permittivity and the bonds.", "properties": {}}, "caveats": ["The barriers rest on the dipoles of the film's faces, which the potential and the assumed amount of hydrogen set, and the standard errors leave that out. The potential feels no long-range field, and nothing keeps a film unpolarised. So a stack's barriers are for the film's middle, between faces whose own can differ by 2 eV. An insulator that is grown on a sheet may meet it quite differently, and its screening of the sheet's gap isn't included.", "A stack has a gap if r²SCAN gives it over 0.3 eV at its one k-point. The others are averaged in, and the mean is unsound if they are the majority.", "By our own rule, a cell is partly crystallised if its cations' strongest Bragg peak is over half a perfect crystal's. Glassy ones have 0.15 to 0.4 of it, and some lie between.", "The hybrid's gaps of these glasses can miss those of real films by about 2 eV either way. Silica's is 9.9 eV against a measured 8.9 (Afanas'ev and Stesmans, 2000).", "The quick quench leaves defects in some films, such as molecules of water, or silicon with under four anions."], "percent_of_stacks_with_a_gap": 93.75, "channel_gap_ev": 2.088, "values": {"electron_barrier_ev": 3.553, "hole_barrier_ev": 4.742, "insulator_gap_ev": 10.383, "density_g_cm3": 1.681, "optical_permittivity": 1.969}, "standard_errors_of_sampling": {"electron_barrier_ev": 0.183, "hole_barrier_ev": 0.238, "insulator_gap_ev": 0.21, "density_g_cm3": 0.036, "optical_permittivity": 0.025}, "standard_deviation_between_stacks_ev": 0.697, "with_the_glass_edges_from": {"r2scan": {"electron_barrier_ev": 2.505, "hole_barrier_ev": 1.942}, "hse06": {"electron_barrier_ev": 2.625, "hole_barrier_ev": 2.834}, "dielectric_dependent_pbe0_at_rest": {"electron_barrier_ev": 3.732, "hole_barrier_ev": 5.014}}, "partly_crystallised_but_counted_with_the_rest": {"stacks": "0 of 16", "cells_of_the_glass": "0 of 6"}, "estimate_for_four_sheets": {"how": "No such stack was calculated. Four free sheets' edges are placed by the potentials at their outermost sheet's atoms, in the monolayer's line-up. They are from a 6×6 k-mesh, which can widen the gap by about 0.1 eV.", "electron_barrier_ev": 3.561, "hole_barrier_ev": 5.282, "channel_gap_ev": 1.541}, "definitions": "The barrier for holes is the channel's valence edge less the insulator's, and that for electrons is the insulator's conduction edge less the channel's. By our own rule, the glass's valence edge passes over one filled level for every 20 anions, which in oxides usually puts it 0.2 to 0.7 eV under the highest, and with nitrogen can put it further. Its conduction edge passes over up to as many empty levels that are spread over fewer than ten atoms.", "run_times": ["r²SCAN and HSE06 on the channel in our DFT code, 2 runs (3 to 12 atoms): 8 to 30 s each on 16 vCPUs (AMD EPYC, Intel Xeon).", "melt, quench and vibrations of the glass with PET-MAD, 6 runs (130 atoms): 3,027 to 3,882 s each on 4 vCPUs (AMD EPYC).", "r²SCAN relaxation of the glass in our DFT code, 6 runs (130 atoms): 197 to 810 s each on 16 vCPUs (AMD EPYC, Intel Xeon).", "levels of the glass in our DFT code, once with HSE06 and twice with dielectric-dependent PBE0, 6 runs (130 atoms): 247 to 446 s each on 16 vCPUs (AMD EPYC).", "melt and quench of the film with PET-MAD, 16 runs (155 atoms): 1,628 to 8,226 s each on 4 vCPUs (AMD EPYC, Intel Xeon).", "relaxation of the sheet on the film with PET-MAD and D3, 16 runs (191 atoms): 598 to 1,290 s each on 4 vCPUs (AMD EPYC).", "r²SCAN+rVV10 relaxation of the stack in our DFT code, 16 runs (191 atoms): 66 to 151 s each on 16 vCPUs (AMD EPYC, Intel Xeon)."]}